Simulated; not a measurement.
{"formula": "Hg3Se2Cl2", "space_group": "I2_13", "property": "lattice thermal conductivity", "of": {"temperature_K": 300}, "method": {"name": "the phonons' Boltzmann equation with three-phonon, four-phonon and isotope scattering, and wave-like tunnelling between branches, on forces from r²SCAN+rVV10", "program": "The DFT code, phono3py 4.13 and FourPhonon 1.3, with our own scripts for the force constants", "known_error": "In our test of r²SCAN near 300 K on 7 crystals with such strongly damped phonons, it was typically a factor of 1.4 from the measured value, and mostly too low."}, "notes": ["The conductivity is a mean over directions, for the perfect lattice as it is at 0 K, whether or not that survives to this temperature.", "The force constants were fitted to the forces in 86 randomly displaced supercells, with Born charges found by perturbation theory with r²SCAN.", "The strongest bonds set the cubic forces' share, which says little of a loosely held atom.", "The carriers' medians are weighted by the heat that each mode carries, and that of the free path needn't be the product of the other two. These medians follow whichever modes still carry the heat, so more scattering can raise them.", "Branches are counted from the lowest at each wavevector.", "The phonons' mesh has 729 wavevectors, and a listed mode's share of the heat is that of all its equivalent wavevectors together. The modes nearest Γ also stand for the longer waves that the mesh misses, so their shares, and those of the lowest frequencies, depend on the mesh. The four-phonon rates are sampled at random, so the lifetime and share of a mode that is scattered mostly that way can be far off.", "Tunnelling between branches is in the conductivity, and is left out of the shares of the heat and of the medians.", "Wavevectors q are in the reciprocal axes of the conventional cell.", "The values leave out spin–orbit coupling.", "The remaining notes are on the crystal's structure and ground state.", "The gap in r²SCAN+rVV10 is typically 20 to 30% too narrow, by our tests."], "caution": "Some of these results are doubtful; see the notes after them.", "structure": {"cell": {"a": 9.058}, "sites": [["Hg", "12b", 0.3084, 0, 0.25], ["Se", "8a", 0.2768, 0.2768, 0.2768], ["Cl", "8a", 0.0189, 0.0189, 0.0189]], "relaxed_in": "r²SCAN+rVV10", "starting_structure": "a measured one from the Crystallography Open Database"}, "values": {"conductivity_W_per_m_K": 0.62, "isotopically_pure_conductivity_W_per_m_K": 0.62, "conductivity_in_100_nm_grains_W_per_m_K": 0.48, "frequency_below_which_heat_is_carried_in_100_nm_grains_cm-1": {"50%": 16, "90%": 68}, "percent_of_heat_by_the_lowest_three_branches_in_100_nm_grains": 76, "lattice_thermal_diffusivity_mm2_per_s": 0.41, "isochoric_heat_capacity_MJ_per_m3_K": 1.51, "heat_carriers": {"median_free_path_nm": 25, "median_speed_km_per_s": 1.0, "median_lifetime_ps": 25, "percent_of_heat_capacity_that_carries_half_the_heat": 0.55}, "frequency_below_which_heat_is_carried_cm-1": {"50%": 13, "90%": 44}, "percent_of_heat_by_frequency_cm-1": {"0 to 20": 74, "20 to 40": 15, "40 to 60": 4, "60 to 80": 2, "80 to 100": 1, "100 to 120": 1, "over 120": 4}, "percent_of_heat_by_branch": {"1": 30, "2": 31, "3": 21, "4": 1, "5": 2, "6": 2, "7 to 42": 13}, "modes_that_carry_the_most_heat": [{"branch": 3, "at": "q = (1/9, 1/9, 0)", "equivalent_wavevectors": 12, "frequency_cm-1": 13, "speed_km_per_s": 2.1, "lifetime_ps": 44, "percent_of_heat": 13.6}, {"branch": 2, "at": "q = (1/9, 1/9, 0)", "equivalent_wavevectors": 12, "frequency_cm-1": 7, "speed_km_per_s": 1.2, "lifetime_ps": 96, "percent_of_heat": 8.7}, {"branch": 2, "at": "q = (2/9, 1/9, 1/9)", "equivalent_wavevectors": 24, "frequency_cm-1": 10, "speed_km_per_s": 1.1, "lifetime_ps": 51, "percent_of_heat": 5.8}, {"branch": 3, "at": "q = (2/9, 1/9, 1/9)", "equivalent_wavevectors": 24, "frequency_cm-1": 22, "speed_km_per_s": 1.9, "lifetime_ps": 12, "percent_of_heat": 4.0}, {"branch": 1, "at": "q = (2/9, 1/9, 1/9)", "equivalent_wavevectors": 24, "frequency_cm-1": 9, "speed_km_per_s": 0.94, "lifetime_ps": 44, "percent_of_heat": 3.9}, {"branch": 1, "at": "q = (1/9, 1/9, 0)", "equivalent_wavevectors": 12, "frequency_cm-1": 4, "speed_km_per_s": 0.72, "lifetime_ps": 83, "percent_of_heat": 3.0}, {"branch": 3, "at": "q = (2/9, 0, 0)", "equivalent_wavevectors": 6, "frequency_cm-1": 16, "speed_km_per_s": 1.9, "lifetime_ps": 26, "percent_of_heat": 2.6}, {"branch": 2, "at": "q = (2/9, 0, 0)", "equivalent_wavevectors": 6, "frequency_cm-1": 10, "speed_km_per_s": 1.1, "lifetime_ps": 73, "percent_of_heat": 2.5}], "heat_capacity_weighted_anharmonic_linewidth_percent_of_frequency": 5.7, "cubic_forces_at_classical_thermal_displacements_percent_of_harmonic": 22, "four_phonon_percent_of_heat_carrying_phonons_scattering": 29, "tunnelling_percent_of_conductivity": 20}, "ground_state": {"method": "r²SCAN+rVV10", "program": "dft", "energy_above_hull_meV_per_atom": 0, "magnetic_order": "none"}, "notes_on_the_results": {"notes": ["The conductivity would be 34% higher without four-phonon scattering, and 1% lower in the relaxation-time approximation.", "Our own correction for the longest sound waves, which phono3py's mesh samples poorly, gives 12% of the conductivity.", "The grains' walls are taken to scatter every phonon. The conductivity in grains includes 0.13 W/(m K) of tunnelling, which was calculated again with the walls' scattering added to the modes' widths.", "Tunnelling isn't calculated again for the mean values without four-phonon scattering and with one isotope of each element, but is held at 0.13 W/(m K).", "By the fitted force constants, the lowest optical mode at Γ is 25 cm⁻¹, with 96% of its kinetic energy on Hg; and the lowest mode of the waves that double the cell, at N, is 16 cm⁻¹, moving the atoms mostly across the wavevector, with 74% of its kinetic energy on Hg and 19% on Se. Under 40 cm⁻¹ the fit can be off by tens of cm⁻¹, and can hide a weak instability. A mode can be low because its atoms are heavy, so these shares needn't show which atom is held most loosely.", "At 300 K its phonons are strongly damped. Heat then also shifts their frequencies, which is left out, and can change the value by a third or more.", "A separate calculation of its harmonic spectrum, by frozen waves, found no imaginary mode at its own wavevectors."]}, "run_times": {"this_property": ["Drawing of randomly displaced supercells: 1 s on 4 vCPUs (AMD EPYC).", "r²SCAN+rVV10 single point, 78 runs: from 6 s (42 atoms, 4 k-points) to 33 s (70 atoms, 2×2×2 k-mesh) on 16 vCPUs (AMD EPYC), summing to 18 min.", "r²SCAN+rVV10 single point, 12 runs: from 24 s (56 atoms, 1 k-point) to 38 s (70 atoms, 1 k-point) on 4 vCPUs (AMD EPYC), summing to 6.2 min.", "r²SCAN DFPT permittivity and Born charges with their ground state (14 atoms, 4×4×4 k-mesh, further k-points of its own for the field's response): 21 s on 16 vCPUs (AMD EPYC).", "phono3py and FourPhonon, phonon Boltzmann transport with three-phonon scattering and randomly sampled four-phonon processes, after a fit of force constants to given forces (14 atoms, 729 three-phonon q-points): 3.6 min on 16 vCPUs (AMD EPYC).", "Together these used 6.2 vCPU-hours."]}}